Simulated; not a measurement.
{"formula": "TiB", "space_group": "Pnma", "property": "formation and cohesive energy", "units": {"formation energy": "eV per atom", "cohesive energy": "eV per atom"}, "notes": ["The measured volume is a single paper's, mostly at room temperature, and other papers' can differ from it by 1 or 2%.", "These energies are for 0 K, without zero-point motion, and without spin–orbit coupling unless their method names it.", "The starting structure is a measured one from the Crystallography Open Database, with 8 atoms in the primitive cell.", "Each ground state has the lowest of a few collinear magnetic orders, which needn't be the real crystal's.", "A method without structure_from relaxed the crystal itself. Its time sums all of its runs on this crystal, with any search of magnetic orders. A method with structure_from starts from that ground state, whose runs its time leaves out, and so does one with relaxed_again_from, which then relaxes the crystal by its own method. Runs on elements and free atoms, which many crystals share, are mostly left out too. Machines differ, so like runs' times can differ severalfold. K-points are counted before symmetry."], "calculated": {"learned potentials": [{"method": "MACE-MPA-0 (a learned potential that was trained on PBE), at its own relaxed structure and not DFT's", "program": "UPET 0.3.1; MACE 0.3.16; ASE 3.30", "values": {"formation energy": -0.848}, "vCPU_hours": 0.24, "longest_run": "The learned potentials MACE-MPA-0, PET-MAD, PET-OMat and PET-OMATPES, relaxation in each (2 atoms): 41 s on 4 vCPUs (AMD EPYC)", "time_is_shared_with": ["PET-MAD", "PET-OMATPES", "PET-OMat"]}, {"method": "PET-MAD (a learned potential that was trained on r²SCAN), at its own relaxed structure and not DFT's", "program": "UPET 0.3.1; MACE 0.3.16; ASE 3.30", "values": {"formation energy": -0.923}, "vCPU_hours": 0.24, "longest_run": "The learned potentials MACE-MPA-0, PET-MAD, PET-OMat and PET-OMATPES, relaxation in each (2 atoms): 41 s on 4 vCPUs (AMD EPYC)", "time_is_shared_with": ["PET-OMATPES", "PET-OMat", "MACE-MPA-0"]}, {"method": "PET-OMat (a learned potential that was trained on PBE), at its own relaxed structure and not DFT's", "program": "UPET 0.3.1; MACE 0.3.16; ASE 3.30", "values": {"formation energy": -0.836}, "vCPU_hours": 0.24, "longest_run": "The learned potentials MACE-MPA-0, PET-MAD, PET-OMat and PET-OMATPES, relaxation in each (2 atoms): 41 s on 4 vCPUs (AMD EPYC)", "time_is_shared_with": ["PET-MAD", "PET-OMATPES", "MACE-MPA-0"]}, {"method": "PET-OMATPES (a learned potential that was trained on r²SCAN), at its own relaxed structure and not DFT's", "program": "UPET 0.3.1; MACE 0.3.16; ASE 3.30", "values": {"formation energy": -0.892}, "vCPU_hours": 0.24, "longest_run": "The learned potentials MACE-MPA-0, PET-MAD, PET-OMat and PET-OMATPES, relaxation in each (2 atoms): 41 s on 4 vCPUs (AMD EPYC)", "time_is_shared_with": ["PET-MAD", "PET-OMat", "MACE-MPA-0"]}], "the local density approximation": [{"method": "LDA", "program": "our DFT code", "notes": ["Its PAW files were made for PBE, and in tests two programs' LDA formation energies typically differed by 0.01 eV per atom, and by 0.02 in oxides."], "values": {"formation energy": -0.883}, "volume_above_measured_percent": -4.9, "magnetic_order": "none", "vCPU_hours": 0.046, "longest_run": "Our DFT code, LDA relaxation (8 atoms, 432 k-points, 6 steps): 8 s on 4 vCPUs (AMD EPYC)"}], "GGAs": [{"method": "AM05", "program": "VASP 6.6.1", "values": {"formation energy": -0.888}, "volume_above_measured_percent": -2.8, "magnetic_order": "none"}, {"method": "BLYP", "program": "our DFT code", "values": {"formation energy": -0.749}, "volume_above_measured_percent": 2.5, "magnetic_order": "none", "vCPU_hours": 0.058, "longest_run": "Our DFT code, BLYP single point (8 atoms, 960 k-points): 12 s on 4 vCPUs (AMD EPYC)"}, {"method": "PBE", "program": "VASP 6.6.1", "values": {"formation energy": -0.842}, "volume_above_measured_percent": -0.2, "magnetic_order": "none"}, {"method": "PBE", "program": "our DFT code", "values": {"formation energy": -0.842}, "volume_above_measured_percent": -0.2, "magnetic_order": "none", "vCPU_hours": 0.059, "longest_run": "Our DFT code, PBE relaxation (8 atoms, 432 k-points, 6 steps): 14 s on 4 vCPUs (AMD EPYC)"}, {"method": "PBEsol", "program": "our DFT code", "values": {"formation energy": -0.885}, "volume_above_measured_percent": -2.6, "magnetic_order": "none", "vCPU_hours": 0.047, "longest_run": "Our DFT code, PBEsol single point (8 atoms, 360 k-points, spin-polarised, light settings): 9 s on 4 vCPUs (AMD EPYC)"}, {"method": "PBEsol", "program": "VASP 6.6.1", "values": {"formation energy": -0.884}, "volume_above_measured_percent": -2.6, "magnetic_order": "none"}, {"method": "revPBE", "program": "our DFT code", "values": {"formation energy": -0.829}, "volume_above_measured_percent": 1.3, "magnetic_order": "none", "vCPU_hours": 0.049, "longest_run": "Our DFT code, revPBE relaxation (8 atoms, 432 k-points, 7 steps): 12 s on 4 vCPUs (AMD EPYC)"}, {"method": "RPBE", "program": "our DFT code", "values": {"formation energy": -0.823}, "volume_above_measured_percent": 1.7, "magnetic_order": "none", "vCPU_hours": 0.054, "longest_run": "Our DFT code, RPBE single point (8 atoms, 360 k-points, spin-polarised, light settings): 11 s on 4 vCPUs (AMD EPYC)"}], "GGAs with dispersion forces": [{"method": "BEEF-vdW", "program": "VASP 6.6.1", "values": {"formation energy": -0.838}, "volume_above_measured_percent": -0.5, "magnetic_order": "none"}, {"method": "optB86b-vdW", "program": "VASP 6.6.1", "values": {"formation energy": -0.865}, "volume_above_measured_percent": -1.3, "magnetic_order": "none"}, {"method": "optB88-vdW", "program": "VASP 6.6.1", "values": {"formation energy": -0.834}, "volume_above_measured_percent": -0.5, "magnetic_order": "none"}, {"method": "PBE+D3", "program": "our DFT code", "values": {"formation energy": -0.897}, "volume_above_measured_percent": -3.6, "magnetic_order": "none", "vCPU_hours": 0.048, "longest_run": "Our DFT code, PBE+D3 single point (8 atoms, 360 k-points, spin-polarised, light settings): 8 s on 4 vCPUs (AMD EPYC)"}, {"method": "rev-vdW-DF2", "program": "VASP 6.6.1", "values": {"formation energy": -0.855}, "volume_above_measured_percent": -1.3, "magnetic_order": "none"}, {"method": "revPBE+D3", "program": "our DFT code", "values": {"formation energy": -0.942}, "volume_above_measured_percent": -5.4, "magnetic_order": "none", "vCPU_hours": 0.054, "longest_run": "Our DFT code, revPBE+D3 relaxation (8 atoms, 432 k-points, 6 steps): 13 s on 4 vCPUs (AMD EPYC)"}, {"method": "rVV10", "program": "VASP 6.6.1", "values": {"formation energy": -0.783}, "volume_above_measured_percent": 0.2, "magnetic_order": "none"}, {"method": "vdW-DF-cx", "program": "VASP 6.6.1", "values": {"formation energy": -0.887}, "volume_above_measured_percent": -1.8, "magnetic_order": "none"}, {"method": "vdW-DF2", "program": "VASP 6.6.1", "values": {"formation energy": -0.693}, "volume_above_measured_percent": 3.0, "magnetic_order": "none"}, {"method": "vdW-DF3-opt2", "program": "VASP 6.6.1", "values": {"formation energy": -0.857}, "volume_above_measured_percent": -1.7, "magnetic_order": "none"}, {"method": "BEEF-vdW, with its ensemble's spread", "program": "VASP 6.6.1", "relaxed_again_from": "r²SCAN", "uncertainty_of_the_calculation": {"formation energy": 0.08}, "values": {"formation energy": -0.838}}], "meta-GGAs": [{"method": "LAK", "program": "VASP 6.6.1", "values": {"formation energy": -0.874}, "volume_above_measured_percent": 1.0, "magnetic_order": "none", "notes_on_the_results": {"notes": ["Its formation energy is from ω-Ti (space group P6/mmm, ferrimagnetic in LAK, unlike the real metal; LAK puts this form 16 meV per atom lower than hcp Ti) and α-rhombohedral B (space group R-3m)."]}}, {"method": "MS2", "program": "VASP 6.6.1", "values": {"formation energy": -0.845}, "volume_above_measured_percent": -1.5, "magnetic_order": "none"}, {"method": "revTPSS", "program": "VASP 6.6.1", "notes": ["In our tests this functional took one or more elements, which it isn't run on, to energies that seem too low by over 0.1 eV per atom. A compound could do the same."], "values": {"formation energy": -0.915}, "volume_above_measured_percent": -2.0, "magnetic_order": "none"}, {"method": "r²SCAN", "program": "our DFT code", "values": {"formation energy": -0.893, "cohesive energy": 6.33}, "volume_above_measured_percent": -0.8, "magnetic_order": "none", "vCPU_hours": 0.094, "longest_run": "Our DFT code, r²SCAN single point with band energies (8 atoms, 500 k-points, bands at 420 k-points): 9 s on 16 vCPUs (AMD EPYC)", "notes_on_the_results": {"notes": ["Its formation energy is from ω-Ti (space group P6/mmm, lower in r²SCAN than its usual form) and α-rhombohedral B (space group R-3m)."]}}, {"method": "r²SCAN", "program": "VASP 6.6.1", "values": {"formation energy": -0.898, "cohesive energy": 6.31}, "volume_above_measured_percent": -0.8, "magnetic_order": "none", "notes_on_the_results": {"notes": ["Its formation energy is from ω-Ti (space group P6/mmm, lower in r²SCAN than its usual form) and α-rhombohedral B (space group R-3m)."]}}, {"method": "r²SCAN", "program": "ABINIT 10.8.3", "values": {"formation energy": -0.886}, "volume_above_measured_percent": -0.2, "magnetic_order": "none", "notes_on_the_results": {"notes": ["Its formation energy is from ω-Ti (space group P6/mmm, lower in r²SCAN than its usual form) and α-rhombohedral B (space group R-3m)."]}}, {"method": "r²SCAN+D3", "program": "our DFT code", "values": {"formation energy": -0.92}, "volume_above_measured_percent": -2.3, "magnetic_order": "none", "vCPU_hours": 0.07, "longest_run": "Our DFT code, r²SCAN+D3 single point (8 atoms, 1,008 k-points): 7 s on 4 vCPUs (AMD EPYC)"}, {"method": "r²SCAN+D4", "program": "our DFT code", "values": {"formation energy": -0.93}, "volume_above_measured_percent": -1.7, "magnetic_order": "none", "vCPU_hours": 0.073, "longest_run": "Our DFT code, r²SCAN+D4 single point (8 atoms, 360 k-points, spin-polarised, light settings): 7 s on 4 vCPUs (AMD EPYC)"}, {"method": "r²SCAN+rVV10", "program": "our DFT code", "values": {"formation energy": -0.908, "cohesive energy": 6.52}, "volume_above_measured_percent": -1.2, "magnetic_order": "none", "vCPU_hours": 0.11, "longest_run": "Our DFT code, r²SCAN+rVV10 single point with band energies (8 atoms, 540 k-points, bands at 420 k-points): 11 s on 16 vCPUs (AMD EPYC)", "notes_on_the_results": {"notes": ["Its formation energy is from ω-Ti (space group P6/mmm, lower in r²SCAN+rVV10 than its usual form) and α-rhombohedral B (space group R-3m)."]}}, {"method": "r²SCAN-L", "program": "VASP 6.6.1", "notes": ["In our tests this functional took one or more elements, which it isn't run on, to energies that seem too low by over 0.1 eV per atom. A compound could do the same."], "values": {"formation energy": -0.847}, "volume_above_measured_percent": -0.9, "magnetic_order": "none"}, {"method": "SCAN", "program": "VASP 6.6.1", "values": {"formation energy": -0.874}, "volume_above_measured_percent": -1.3, "magnetic_order": "none", "notes_on_the_results": {"notes": ["Its formation energy is from ω-Ti (space group P6/mmm, ferrimagnetic in SCAN, unlike the real metal; SCAN puts this form 27 meV per atom lower than hcp Ti) and α-rhombohedral B (space group R-3m)."]}}], "hybrid functionals": [{"method": "HSE06", "program": "our DFT code", "values": {"formation energy": -0.92}, "volume_above_measured_percent": -2.1, "magnetic_order": "none", "vCPU_hours": 1.2, "longest_run": "Our DFT code, HSE06 relaxation (8 atoms, 128 k-points, 5 steps): 2.0 min on 16 vCPUs (AMD EPYC)", "notes_on_the_results": {"notes": ["Its formation energy is from ω-Ti (space group P6/mmm, ferrimagnetic in the lowest state that our search found in HSE06, unlike the real metal; HSE06 puts this form 38 meV per atom lower than hcp Ti) and α-rhombohedral B (space group R-3m)."]}}, {"method": "HSE06", "program": "VASP 6.6.1", "values": {"formation energy": -0.915}, "volume_above_measured_percent": -2.1, "magnetic_order": "ferromagnetic", "notes_on_the_results": {"notes": ["Its formation energy is from ω-Ti (space group P6/mmm, antiferromagnetic in the lowest state that our search found in HSE06, unlike the real metal; HSE06 puts this form 54 meV per atom lower than hcp Ti) and α-rhombohedral B (space group R-3m)."]}}, {"method": "HSE06+D3", "program": "our DFT code", "values": {"formation energy": -0.996}, "volume_above_measured_percent": -6.1, "magnetic_order": "none", "vCPU_hours": 1.2, "longest_run": "Our DFT code, HSE06+D3 relaxation (8 atoms, 128 k-points, 7 steps): 1.7 min on 16 vCPUs (AMD EPYC)", "notes_on_the_results": {"notes": ["Its formation energy is from ω-Ti (space group P6/mmm, ferrimagnetic in the lowest state that our search found in HSE06+D3, unlike the real metal; HSE06+D3 puts this form 37 meV per atom lower than hcp Ti) and α-rhombohedral B (space group R-3m)."]}}, {"method": "HSEsol", "program": "our DFT code", "values": {"formation energy": -0.958}, "volume_above_measured_percent": -3.7, "magnetic_order": "none", "vCPU_hours": 1.6, "longest_run": "Our DFT code, HSEsol single point (8 atoms, 128 k-points, spin-polarised): 1.9 min on 16 vCPUs (Intel Xeon)", "notes_on_the_results": {"notes": ["Its formation energy is from ω-Ti (space group P6/mmm, ferrimagnetic in the lowest state that our search found in HSEsol, unlike the real metal; HSEsol puts this form 27 meV per atom lower than hcp Ti) and α-rhombohedral B (space group R-3m)."]}}, {"method": "r²SCAN0", "program": "our DFT code", "values": {"formation energy": -0.922}, "volume_above_measured_percent": -2.5, "magnetic_order": "none", "vCPU_hours": 2.1, "longest_run": "Our DFT code, r²SCAN0 single point (8 atoms, 128 k-points, spin-polarised): 4.8 min on 16 vCPUs (AMD EPYC)", "notes_on_the_results": {"notes": ["Its formation energy is from ω-Ti (space group P6/mmm, ferrimagnetic in the lowest state that our search found in r²SCAN0, unlike the real metal; r²SCAN0 puts this form 99 meV per atom lower than hcp Ti) and α-rhombohedral B (space group R-3m)."]}}], "the RPA": [{"method": "RPA", "program": "VASP 6.6.1", "structure_from": "r²SCAN", "qualified_as": {"formation energy": "from hcp Ti"}, "uncertainty_of_the_calculation": {"formation energy": 0.03, "cohesive energy": 0.31}, "notes": ["The RPA's orbitals, r²SCAN's and not PBEsol's, were chosen here partly because they matched measured energies and volumes slightly better, in tests that may have included this crystal."], "values": {"formation energy": -0.84, "cohesive energy": 5.93}}]}, "without_a_value": [{"methods": ["OFR2 in VASP"], "why": "Our set-up doesn't run it."}, {"methods": ["AFQMC on cohesion, on r²SCAN in our DFT code"], "why": "Our set-up doesn't run it: As it's set up here, AFQMC walks closed shells at one k-point, so it takes only an insulator without moments, and this crystal isn't one."}, {"methods": ["diffusion Monte Carlo on cohesion, on r²SCAN in our DFT code"], "why": "Our set-up doesn't run it: As it's set up here, diffusion Monte Carlo takes only an insulator without moments, and this crystal isn't one."}]}